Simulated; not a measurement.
{"formula": "Rb3InSb2", "space_group": "Ibam", "property": "Bader charges", "method": {"name": "r²SCAN+rVV10, with Bader's analysis of the density", "program": "our DFT code", "known_error": "In our tests on over 100 crystals, our DFT code's and VASP's mean charges of an element differed by 0.01 e in the median, and by about 0.3 e at most, in perchlorates, where our DFT code's match a calculation with all the electrons."}, "notes": ["A Bader charge is not an oxidation state: in a salt it's usually smaller, and in an alloy it also counts how the atoms share the space.", "Our own script averages the atoms' charges, and gives any maximum of the density on a bond between two like atoms of a non-metal or metalloid to those atoms.", "The values leave out spin–orbit coupling.", "The remaining notes are on the crystal's structure and ground state.", "Without spin–orbit coupling, a narrow gap in r²SCAN+rVV10 of a compound of Sb, Te, Hg or Tl can be too wide as well as too narrow."], "values": {"mean_charges_e": {"Rb": 0.73, "In": 0.39, "Sb": -1.29}, "mean_basin_volumes_Å3": {"Rb": 33.8, "In": 25.9, "Sb": 60.5}}, "structure": {"cell": {"a": 8.617, "b": 15.709, "c": 7.529}, "sites": [["Rb", "4a", 0, 0, 0.25], ["Rb", "8j", 0.2081, 0.3264, 0], ["In", "4b", 0.5, 0, 0.25], ["Sb", "8j", 0.1881, 0.5978, 0]], "relaxed_in": "r²SCAN+rVV10", "starting_structure": "a calculated one, made by putting other elements into a structure from the Materials Project or the Crystallography Open Database and relaxing it with the learned potential PET-OMat"}, "ground_state": {"method": "r²SCAN+rVV10", "program": "our DFT code", "energy_above_hull_meV_per_atom": 0, "magnetic_order": "none"}, "notes_on_the_results": {"notes": ["The basins leave out 3% of the cell, where the density is under 0.001 electrons per bohr³."]}, "run_times": {"this_property": ["Our DFT code, r²SCAN+rVV10 single point with Bader charges (12 atoms, 75 k-points): 38 s on 4 vCPUs (AMD EPYC)."]}}